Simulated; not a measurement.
{"step": "Al–H–Sn → Al–Sn + H on a nearby anion, in a cell of charge +1", "site": "one of the stack's own Al–Sn bonds", "place": "0.7 Å into the SnO from interface 1, SnO(001) under amorphous Al₂O₃", "stack": "amorphous Al₂O₃ on SnO(001)", "series": ["the reactions of one bond (at Sn42–Al124, one of the stack's own Al–Sn bonds) in a stack of amorphous Al₂O₃ on SnO(001), by the reagent"], "model": "The clean cell has 221 atoms and is 10.7 × 10.7 Å in the plane. It repeats 15 Å of SnO and 13 Å of amorphous Al₂O₃, with no vacuum. The periodic stack has 15 Å of SnO(001), at its own lattice, and 13 Å of amorphous Al₂O₃, with two abrupt interfaces and no hydrogen. The glass was melted and quenched between the crystal's faces, with springs to keep the crystal whole, on the learned potential NEP89, and then annealed on the learned potential PET-MAD, while a restraint kept the layers from polarising along the normal. This one was chosen from 8 that r²SCAN+rVV10 relaxed, by their energies, gaps, built-in fields and odd coordinations. r²SCAN+rVV10 aged it by keeping whichever of 350 local disturbances lowered it, and relaxed its atoms and its period. Every Sn keeps its four O neighbours, and the outer ones' lone pairs face the glass. Three of those bond to Al, at 2.65 to 2.96 Å, and no other bond crosses. The disorder of so small a cell leaves a built-in field of about 0.2 V/nm in the SnO, in r²SCAN+rVV10. It is one model of many possible local structures.", "method": "Plane-wave PAW DFT in our DFT code, with waves that fade out about a cutoff of 510 eV and end at 561, the one k-point (¼, ¼, ¼) and 0.01 eV of Gaussian smearing. A model of springs sketched routes for this step, with its possible partners and the sides from which they meet. A learned potential followed those, and proposed 4 routes. The meta-GGA r²SCAN took a single point at each one's top, and relaxed the ends of each, with all atoms free in a fixed lattice. It ran a climbing-image nudged elastic band of five inner images on 2 of them, and the one with about the lowest top is given, with a preference for the named bonds and for low ends. That path dipped under an end, so it was run again from the dip. The screened hybrid HSE06 then relaxed that route's ends and band again. The values in the double range-separated hybrid HISS are single points on HSE06's structures. In this stack r²SCAN has rVV10 and HSE06 has D3(BJ), and the others have no dispersion. A charge's periodic images are removed by this study's own solution of Komsa and Pasquarello's model for layered dielectrics. A band edge is the bulk's in the same functional, lined up by the potential in its layer. Every functional's start, top and end were solved with a search for lower electronic states. This is one step at one site of one model, and another mechanism can be lower. The energies have no vibrations, tunnelling or temperature.", "known_errors": "Against 10 measured activation energies of H₂'s reaction with dangling bonds and of the H's loss, with zero-point terms, HSE06 was 0.35 eV off on average (16% of their size). That missed our marks, but beat predicting no change between like cases. The others' mean misses were: HISS 0.36 eV (17%), r²SCAN 0.39 eV (18%). At the Si and Ge of a channel, its barriers counted from H₂ in the gas were on average 0.33 eV too low (21%), and its energies to free an H atom 0.48 eV too high (18%). Some of the measured barriers count from H₂ dissolved in the oxide, which could move that first error by 0.1 eV (6%) either way. Those are all in Si, SiGe, SiC or SiO₂, and no other material's, passivant's or step's energy was checked. In 162 cases drawn at random, a wider search from another seed found a top over 0.1 eV lower in r²SCAN for 11, by up to 1.05 eV (65% of its barrier). In 124 cases, VASP's r²SCAN barrier on the same structures differed by 0.01 eV on average (0.9%).", "conventions": "The reaction energy is the end's less the start's. Each is this route's own local minimum, with the reactants or the products side by side, and their lowest form can lie well under it. Atoms keep their numbers in the clean stack, but for added ones and the site's own H, which follow those, and z runs across the layers. Each near atom is given in one periodic image, so a bond may cross the cell's edge. An IAO charge is an atom's charge in our DFT code's intrinsic atomic orbitals. This thin cell's gap is wider than the bulk's, so it can hold a carrier on atoms that it would leave in a thick layer.", "bonds_in_HSE06": {"broken": ["Sn42–H222", "Al124–H222"], "formed": ["Sn33–O81", "Sn42–Al124", "O215–H222"]}, "barrier_eV": {"HSE06": 0.54, "HISS": 0.65, "r²SCAN": 0.47}, "reverse_barrier_eV": {"HSE06": 1.67, "HISS": 1.8, "r²SCAN": 1.58}, "reaction_energy_eV": {"HSE06": -1.13, "HISS": -1.14, "r²SCAN": -1.11}, "agreement_of_the_functionals": {"spread_of_the_barrier": "0.18 eV, or 33% of HSE06's barrier", "all_give_the_reaction_energy_one_sign": true}, "paths": {"HSE06": {"distance_along_it_angstrom": [0.0, 0.98, 2.02, 2.81, 3.62, 4.33, 5.28], "uncorrected_energy_eV": [0.0, 0.04, 0.52, -0.57, -0.99, -1.12, -1.14], "lengths_angstrom": {"Sn33–O81": [2.68, 2.6, 2.43, 2.37, 2.33, 2.32, 2.32], "Sn42–Al124": [3.32, 3.33, 3.07, 2.78, 2.69, 2.67, 2.66], "Sn42–H222": [1.72, 1.72, 1.92, 2.52, 3.02, 3.38, 3.43], "Al124–H222": [1.79, 1.81, 1.88, 2.15, 2.43, 2.46, 2.46], "O215–H222": [2.4, 2.27, 1.42, 0.97, 0.97, 0.98, 0.98]}}, "r²SCAN": {"distance_along_it_angstrom": [0.0, 0.94, 1.78, 2.51, 3.14, 4.03, 4.69], "uncorrected_energy_eV": [0.0, 0.06, 0.44, -0.51, -0.89, -1.12, -1.13], "lengths_angstrom": {"Sn33–O81": [2.63, 2.53, 2.42, 2.36, 2.33, 2.31, 2.31], "Sn42–Al124": [3.26, 3.25, 3.02, 2.76, 2.67, 2.65, 2.65], "Sn42–H222": [1.73, 1.72, 1.92, 2.48, 2.89, 3.38, 3.42], "Al124–H222": [1.78, 1.8, 1.85, 2.1, 2.38, 2.46, 2.46], "O215–H222": [2.39, 2.19, 1.44, 0.98, 0.97, 0.98, 0.98]}}}, "hydrogen's_vibrations_in_r²SCAN": {"moving_atoms_with_all_others_held": ["H222"], "harmonic_modes_per_cm": {"start": [502, 815, 2041], "top": ["706i", 746, 1351], "end": [481, 1069, 3275]}, "zero_point_energy_to_add_eV": {"barrier": {"H": -0.078, "D": -0.055}, "reverse_barrier": {"H": -0.169, "D": -0.12}, "reaction_energy": {"H": 0.091, "D": 0.064}}}, "rates": {"about": "Estimates as (kT/h) exp(−barrier/kT), with any zero-point term above, and with no entropy or tunnelling. They are for atoms that already lie as at that end, so the supply of a reactant isn't in them. A barrier under 0.15 eV has none, nor has a path with no top between its ends, or an end that is held or that lies over a dip. The isotope ratio is from the harmonic partition functions of the modes above. An error of 0.1 eV is a factor of 18 at 125 °C, and of 6 at 400 °C.", "forward at 125 °C": {"log10_per_second": {"HSE06": 7.1, "HISS": 5.7, "r²SCAN": 8.0}, "spread_in_decades": 2.3, "rate_over_that_with_D_for_every_moving_H": 2.2}, "forward at 400 °C": {"log10_per_second": {"HSE06": 9.7, "HISS": 8.9, "r²SCAN": 10.2}, "spread_in_decades": 1.3, "rate_over_that_with_D_for_every_moving_H": 1.7}, "reverse at 125 °C": {"log10_per_second": {"HSE06": -6.1, "HISS": -7.7, "r²SCAN": -4.9}, "spread_in_decades": 2.8, "rate_over_that_with_D_for_every_moving_H": 4.6}, "reverse at 400 °C": {"log10_per_second": {"HSE06": 1.9, "HISS": 0.9, "r²SCAN": 2.6}, "spread_in_decades": 1.7, "rate_over_that_with_D_for_every_moving_H": 2.6}}, "electrons_in_HSE06": {"gap of SnO, eV": 0.24, "start": {"iao_charges": {"H222": -0.2, "Sn42": 1.56, "Al124": 1.27, "O215": -0.94}}, "top": {"iao_charges": {"H222": 0.11, "Sn42": 1.26, "Al124": 1.26, "O215": -0.89}}, "end": {"iao_charges": {"H222": 0.39, "Sn42": 1.16, "Al124": 1.04, "O215": -0.78}}}, "ends_in_HSE06": {"start": [{"atom": "H222", "bonds_angstrom": {"Sn42": 1.724, "Al124": 1.791}, "bond_angles_degrees": [141.7]}, {"atom": "Sn42", "bonds_angstrom": {"H222": 1.724, "O94": 2.0, "O82": 2.001, "O81": 2.011, "O71": 2.022}}, {"atom": "Al124", "bonds_angstrom": {"O215": 1.722, "H222": 1.791, "O199": 1.88, "O166": 1.895, "O217": 1.945}}, {"atom": "O215", "bonds_angstrom": {"Al114": 1.696, "Al124": 1.722}, "bond_angles_degrees": [134.1]}], "end": [{"atom": "H222", "bonds_angstrom": {"O215": 0.977}}, {"atom": "Sn42", "bonds_angstrom": {"O94": 2.06, "O82": 2.076, "O71": 2.112, "O81": 2.141, "Al124": 2.663}}, {"atom": "Al124", "bonds_angstrom": {"O166": 1.87, "O199": 1.875, "O217": 1.932, "O215": 1.941, "Sn42": 2.663}}, {"atom": "O215", "bonds_angstrom": {"H222": 0.977, "Al114": 1.777, "Al124": 1.941}, "bond_angles_degrees": [110.5, 117.0, 132.5]}]}, "near_atoms_in_HSE06_angstrom": {"start": {"H222": [-0.45, -0.85, -0.41], "O215": [0.49, 0.32, 1.48], "Al124": [0.42, -1.36, 1.08], "Sn42": [-0.27, -0.76, -2.12], "Al114": [-0.35, 1.31, 2.56], "O166": [-1.21, -1.9, 1.89], "O199": [2.27, -1.64, 1.17], "O82": [0.86, 0.79, -2.68], "O71": [-1.82, 0.42, -2.66], "O217": [0.44, -3.24, 0.59], "Sn48": [2.29, 1.99, -1.38], "O81": [1.32, -1.89, -2.61], "O201": [-1.94, 0.59, 2.97], "O94": [-1.41, -2.26, -2.8], "O169": [-1.29, 2.83, 2.26], "Al136": [3.23, -0.5, 2.14], "Al138": [-1.88, -1.11, 3.31], "O179": [3.85, 0.86, 1.3], "Al143": [-0.59, -3.55, 2.02], "Al134": [2.0, -3.37, 1.55], "O178": [2.23, -0.82, 3.63], "O186": [0.48, 1.49, 4.14], "O219": [0.85, -3.2, 3.02], "Sn40": [2.63, -0.72, -3.83], "Sn36": [-3.14, -0.78, -3.89], "Sn33": [-0.21, -3.63, -3.95]}, "top, those over 0.1 Å from the start": {"H222": [0.0, 0.0, 0.0], "O215": [0.36, 0.27, 1.34], "Al124": [0.4, -1.48, 1.08], "Sn42": [-0.17, -0.6, -1.81], "O82": [1.04, 0.76, -2.76], "O71": [-1.62, 0.67, -2.59], "O94": [-1.41, -1.99, -2.62], "Al134": [2.0, -3.45, 1.47], "Sn36": [-2.96, -0.69, -3.79], "Sn33": [-0.16, -3.39, -3.82]}, "end, those over 0.1 Å from the start": {"H222": [1.16, 0.95, 0.82], "O215": [0.47, 0.48, 1.34], "Al124": [0.36, -1.37, 0.78], "Sn42": [-0.18, -0.85, -1.77], "Al114": [-0.39, 1.42, 2.57], "O166": [-1.13, -1.79, 1.84], "O199": [2.18, -1.61, 1.14], "O82": [1.0, 0.53, -2.78], "O71": [-1.65, 0.48, -2.51], "Sn48": [2.27, 1.88, -1.51], "O81": [1.25, -2.14, -2.7], "O94": [-1.44, -2.17, -2.73], "O179": [3.74, 0.86, 1.33], "Sn40": [2.54, -0.8, -3.85], "Sn36": [-2.96, -0.79, -3.79], "Sn33": [-0.17, -3.56, -3.86]}}, "other_routes_in_r²SCAN": ["Its top lies 0.73 eV over the given one's."], "run_times": ["r²SCAN relaxation in our DFT code (221 atoms): 80 s on 16 vCPUs (AMD EPYC).", "r²SCAN single point with a search for lower states in our DFT code, 4 runs (221 to 222 atoms): 106 to 220 s each on 16 vCPUs (AMD EPYC, Intel Xeon).", "sketches of the reaction's routes from a model of springs: 4 s on 2 vCPUs (AMD EPYC).", "searches for saddles and their ends with a learned potential, and not DFT (222 atoms): 23 s on one shared H100.", "r²SCAN single point in our DFT code, 4 runs (222 atoms): 39 to 77 s each on 16 vCPUs (AMD EPYC, Intel Xeon, Intel Xeon 6975P-C).", "r²SCAN relaxation of a reaction's end in our DFT code, 10 runs (222 atoms): 178 to 471 s each on 16 vCPUs (AMD EPYC, Intel Xeon, Intel Xeon 6975P-C).", "r²SCAN elastic band in our DFT code, 3 runs (222 atoms): 1,241 to 3,620 s each on 16 vCPUs (AMD EPYC, Intel Xeon).", "HSE06 relaxation in our DFT code (221 atoms): 338 s on 16 vCPUs (AMD EPYC).", "HSE06 single point with a search for lower states in our DFT code (221 atoms): 36 s on one H200.", "HSE06 relaxation of a reaction's end in our DFT code, 2 runs (222 atoms): 504 to 730 s each on 16 vCPUs (Intel Xeon, Intel Xeon Platinum 8488C).", "HSE06 elastic band in our DFT code (222 atoms): 1,920 s on 32 vCPUs (AMD EPYC).", "HSE06 single point with a search for lower states in our DFT code, 3 runs (222 atoms): 534 to 1,591 s each on 32 vCPUs (AMD EPYC, Intel Xeon).", "HISS single point with a search for lower states in our DFT code, 3 runs (222 atoms): 859 to 1,012 s each on 32 vCPUs (AMD EPYC, AMD EPYC 9755).", "HISS single point with a search for lower states in our DFT code (221 atoms): 60 s on one H200.", "r²SCAN displacements of hydrogen in our DFT code, 3 runs (222 atoms): 157 to 219 s each on 16 vCPUs (AMD EPYC, Intel Xeon 6975P-C)."]}